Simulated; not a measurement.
{"formula": "Li2CrF6", "space_group": "P2_1/c", "property": "magnetic ordering temperature, exchange couplings and magnons", "method": {"name": "r²SCAN+U (U = 1 eV on Cr) fit to collinear orders' energies, with a classical Monte Carlo", "program": "The DFT code and UppASD 6.0.2", "known_error": "On oxides and fluorides with a U it was mostly too low, and came within a quarter of the measured ordering temperature for 7 of 9 in our first test but only 1 of 11 in a second, where it gave 0.1 to 2 times the measured one, and it was far too high for a ferromagnetic iodide."}, "notes": ["These values belong to the calculated collinear order, which may well not be the real one, and another order would have others.", "The couplings are from the energies of collinear orders, with the relaxed crystal held. 17 runs were made, in cells of up to 36 atoms. The k-meshes have 24 to 48 points.", "The Curie–Weiss temperature is much rougher than an ordering temperature, and can have the wrong sign where couplings compete.", "A coupling's neighbours are the number of such pairs that an atom of its first site has, on average.", "With the same couplings, quantum spins S would have mean-field and Curie–Weiss temperatures (S + 1)/S times as large as these classical ones.", "With a U the couplings and magnons may still be too strong. Classical spins order too low, which can hide that in the temperature.", "The remaining notes are on the crystal's structure and ground state.", "In our tests on five chlorides and bromides, the gap in r²SCAN with a U was up to 1.5 eV too narrow. We have tested no fluoride, whose gap may be several eV too narrow.", "r²SCAN+U can choose the wrong magnetic order, or give one to a crystal that really has none."], "caution": "The crystal's structure or ground state is in some doubt; see the notes after the results.", "structure": {"cell": {"a": 4.56, "b": 4.562, "c": 9.878, "beta": 116.67}, "sites": [["Li", "4e", 0.3462, -0.0015, 0.3348], ["Cr", "2a", 0, 0, 0], ["F", "4e", 0.0428, 0.6919, 0.349], ["F", "4e", 0.2799, 0.2185, 0.4988], ["F", "4e", 0.348, 0.6941, 0.655]], "relaxed_in": "r²SCAN+U (U = 1 eV on Cr)", "starting_structure": "a calculated one from the Materials Project"}, "values": {"curie_temperature_K": 6.0, "mean_field_temperature_K": 8.1, "curie_weiss_temperature_K": 8.1, "model_keeps_the_order": true, "magnon_bandwidth_meV": 3.6, "spin_wave_stiffness_meV_Å2": 7.7, "exchange_stiffness_pJ_per_m": 0.07, "mean_spins_with_what_they_induce_μB": {"Cr": 2.0}, "chief_couplings": [{"pair": "Cr–Cr", "distance_Å": 4.56, "neighbours": 4, "J_meV": 0.39}, {"pair": "Cr–Cr", "distance_Å": 5.44, "neighbours": 4, "J_meV": 0.07}, {"pair": "Cr–Cr", "distance_Å": 5.49, "neighbours": 4, "J_meV": 0.07}, {"pair": "Cr–Cr", "distance_Å": 6.45, "neighbours": 2, "J_meV": 0.0}]}, "ground_state": {"method": "r²SCAN+U", "program": "dft", "energy_above_hull_meV_per_atom": 0, "magnetic_order": "ferromagnetic", "kind_of_order_is_decided_in_this_method": false}, "notes_on_the_results": {"notes": ["They are fitted to E = −Σ J e·e over pairs of unit vectors, so a positive J favours parallel spins. There are 6 couplings, out to 8.8 Å, which take in those of longer bonds. Of the couplings, 1 is too small to tell from none, and taken as none. The fit has no separate term for 5 bonds within that reach. The fit misses the energies by 0.00 meV per spin, where those energies span 1.8 meV per spin.", "All of one atom's couplings add up to: Cr +2.09 meV.", "In the model this order is stable against every small turn, so no spiral, canting or other order lies lower.", "The magnons are from linear spin-wave theory without anisotropy. Their stiffness is the geometric mean of three principal values that run from 5.3 to 9.6 meV Å².", "The remaining notes are on the crystal's structure and ground state.", "The magnetic order is undecided, since the lowest states are too close to rank with confidence."]}, "run_times": {"this_property": ["r²SCAN+U single point, 16 runs (spin-polarised): from 10 s (36 atoms, 32 k-points) to 19 s (36 atoms, 24 k-points) on 16 vCPUs (AMD EPYC), summing to 3.5 min.", "r²SCAN+U single point (18 atoms, 48 k-points, spin-polarised): 14 s on 4 vCPUs (AMD EPYC).", "UppASD, classical Heisenberg Monte Carlo temperature scan with the model's ground state and spin waves (2 spins and 14 couplings per cell, supercells of some thousands of spins): 16 s on 16 vCPUs (AMD EPYC).", "Together these used 62 vCPU-minutes."]}}